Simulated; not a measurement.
{"formula": "Cs3Y3PuS8", "space_group": "R-3m", "property": "magnetic ground state among collinear orders", "method": {"name": "r²SCAN+rVV10", "program": "dft", "known_error": "On compounds of Ce, Yb and the actinides in our tests, it told rightly whether a magnet has a net moment or is an antiferromagnet in 29 of 41, and gave moments to 30 of 43 that have no magnetic order."}, "notes": ["The moments are spins alone, and a site's is that within a sphere whose radius is about 0.4 of its atom's shortest bond.", "A label such as S2 counts that element's sites, in the structure's order.", "The values with spin–orbit coupling rest on a further run, with no atom moved and the spins started along c. All the others leave it out. A small change in an actinide's spin doesn't show that the coupling matters little.", "A partly filled 5f shell has several states in r²SCAN, and a calculation can end in one that is up to 0.1 eV per atom above the lowest, with another gap and another ranking of the magnetic orders.", "The moments on plutonium are the spins alone, without the orbital moment, which opposes the spin and is usually as large or larger. The real moments on plutonium, and their order, may be quite different, or they may vanish. With five 5f electrons plutonium's real moment is about 1 μB at most, and with six it is zero, so a larger spin here doesn't mean a larger real moment.", "r²SCAN puts the filled 5f levels of plutonium too high and the empty ones too low, so the real gap may be much wider than r²SCAN's.", "With spin–orbit coupling a gap in r²SCAN+rVV10 is usually too narrow, so it needn't be nearer the real one than the gap without."], "caution": "Some of these results are doubtful; see the notes after them.", "structure": {"cell": {"a": 8.047, "c": 24.391}, "sites": [["Cs", "9d", 0.5, 0, 0.5], ["Y", "9e", 0.5, 0, 0], ["Pu", "3a", 0, 0, 0], ["S", "6c", 0, 0, 0.273], ["S", "18h", 0.164, 0.836, 0.0595]], "relaxed_in": "r²SCAN+rVV10", "starting_structure": "a calculated one from the Alexandria database"}, "values": {"magnetic_order": "ferromagnetic", "kind_of_order_is_decided_in_this_method": false, "net_moment_μB_per_formula_unit": 4.0, "magnetisation_T": 0.1, "site_moments_μB": {"Pu": 4.0, "S2": -0.04}, "with_spin_orbit": {"sizes_of_spin_moments_μB": {"Pu": 3.79}, "net_spin_moment_μB_per_formula_unit": 3.86}, "without_it_on_the_same_k_points": {"sizes_of_spin_moments_μB": {"Pu": 4.0}, "net_spin_moment_μB_per_formula_unit": 4.0}, "list_of_orders_from_another_structure_or_filling": [{"order": "spins opposed in 2/3 of the Pu–Pu pairs at 8.07 Å and 2/3 at 9.34 Å", "energy_meV_per_magnetic_atom": -95}, {"order": "spins opposed in 2/3 of the Pu–Pu pairs at 8.07 Å and 1/3 at 9.34 Å", "energy_meV_per_magnetic_atom": -95}, {"order": "spins opposed in none of the Pu–Pu pairs at 8.07 Å and all at 9.34 Å", "energy_meV_per_magnetic_atom": -0.2}, {"order": "parallel spins", "energy_meV_per_magnetic_atom": 0}]}, "ground_state": {"method": "r²SCAN+rVV10", "program": "dft", "energy_above_hull_meV_per_atom": 8}, "notes_on_the_results": {"notes": ["By their coarse meshes of k-points, the list's energies can be several meV off.", "The magnetic order is undecided, since the lowest states are too close to rank with confidence. One of them has opposed spins and no net moment, and the values are for another.", "This is the lowest state found from four collinear starts. The list's distances and energies, per Pu, are from rougher runs with fewer k-points, on the structure to which parallel spins first relaxed. With the two compared states relaxed and with the full k-points, the best other state lies 0.4 meV per Pu higher. The gap depends on the order: in r²SCAN+rVV10 and on the same k-points, another state, with opposed spins and no net moment, has a gap that is 0.13 eV wider.", "Parallel spins gain 105 meV per Pu by a distortion that changes the crystal's symmetry, to which an opposed order led, and the comparison allows for that. Much of that gain may come from another filling of the f orbitals, and not from the atoms' moves.", "The list is from before parallel spins gained 105 meV per Pu, so its differences hold much of that gain, and aren't couplings of the spins.", "A run with spin–orbit coupling can settle in several states, so it was started both afresh and from the saved density of a run without the coupling. The start from the density gives the values with the coupling, since it ended 30 meV per Pu atom below the fresh start, which had a gap of 0.95 eV. These starts can't rule out a still lower state. Each run that read the density was on the DFT code, and its time includes a repeat of the run that saved it."]}}